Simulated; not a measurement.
{"formula": "Y(SeO3)F", "space_group": "P2_1/c", "property": "relaxed structure and formation energy", "method": {"name": "r²SCAN", "program": "dft", "known_error": "On oxides and halides in our tests, it missed measured formation enthalpies by 0.07 eV per atom and volumes by 1% on average. Its competing phases and elements may have used any of our builds. Put on one zero, their energies agreed within 0.13 meV per atom in nine of ten, but about one magnetic run in fifty ended in another state."}, "notes": ["A learned potential took the relaxation's first steps, and DFT finished it. No distortion of lower symmetry was looked for, except any that an order of spins or orbitals brings, so the crystal may be unstable against one.", "The hull is built from a list of measured and predicted phases of these elements, in the same method. Most of those were relaxed by a learned potential and then loosely by DFT, which in a few left the potential's cell as it was.", "In our tests the cohesive energies of 22 transition metals missed by 0.4 eV per atom on average, and a compound carries its elements' errors in proportion.", "A label such as O1 counts that element's sites, in the structure's order.", "The formation energy is relative to hcp Y (ferromagnetic in r²SCAN, unlike the real metal; the moments lower that metal by about 40 meV per Y atom), trigonal Se, O₂ molecules and F₂ molecules.", "The gap in r²SCAN is typically 20 to 30% too narrow, by our tests."], "structure": {"cell": {"a": 6.589, "b": 6.911, "c": 7.193, "beta": 98.97}, "sites": [["Y", "4e", 0.1407, 0.1399, 0.324], ["Se", "4e", 0.3522, 0.6181, 0.2893], ["O", "4e", 0.1761, 0.032, 0.6495], ["O", "4e", 0.1781, 0.6957, 0.7804], ["O", "4e", 0.488, 0.1848, 0.3602], ["F", "4e", 0.166, 0.1167, 0.0241]], "relaxed_in": "r²SCAN", "before_relaxation": {"source": "a calculated one from the Materials Project", "space_group": "P2_1/c", "cell": {"a": 6.58, "b": 6.874, "c": 7.163, "beta": 99.16}, "sites": [["Y", "4e", 0.1403, 0.1402, 0.3245], ["Se", "4e", 0.3538, 0.6178, 0.2907], ["O", "4e", 0.176, 0.0333, 0.6492], ["O", "4e", 0.1776, 0.6956, 0.7816], ["O", "4e", 0.488, 0.1867, 0.3613], ["F", "4e", 0.1679, 0.1136, 0.0241]]}}, "values": {"formation_energy_eV_per_atom": -2.584, "energy_above_hull_meV_per_atom": 3, "cohesive_energy_eV_per_atom": 5.26, "band_gap_eV": 4.84, "gap_is_direct": false, "least_direct_gap_eV": 4.98, "density_g_per_cm3": 4.82, "volume_Å3_per_atom": 13.48, "magnetic_order": "none", "dimensions_of_bonding": 3, "is_polar": false, "nearest_neighbours_Å": {"Se–O": 1.68, "Y–F": 2.2}, "neighbours": {"Y": "2 F at 2.20 Å and 6 O at 2.28 to 2.62 Å", "Se": "3 O (1 at 1.68, 1 at 1.72 and 1 at 1.75 Å) [SeO₃ trigonal pyramid]", "O1": "1 Se at 1.75 Å and 3 Y (1 at 2.43, 1 at 2.44 and 1 at 2.62 Å)", "O2": "1 Se at 1.72 Å and 2 Y at 2.36 and 2.40 Å", "O3": "1 Se at 1.68 Å and 1 Y at 2.28 Å", "F": "2 Y at 2.20 Å (125° apart)"}, "shortest_distances_of_other_pairs_Å": {"Y–Y": 3.88}, "lowest_mixture_of_other_formulas": [{"formula": "Y3(SeO3)4F", "space_group": "P6_3", "share_of_atoms": 0.833, "formation_energy_eV_per_atom": -2.207, "structure_is_by_analogy": true}, {"formula": "YF3", "space_group": "Pnma", "share_of_atoms": 0.167, "formation_energy_eV_per_atom": -4.486, "structure_is_from": "the Materials Project"}], "energy_above_that_mixture_meV_per_atom": 3}, "notes_on_the_results": {"notes": ["Through its 6 O and 2 F, Y shares edges with 5 Y and 1 Se, and corners with 4 Se. Through its 3 O, Se shares an edge with 1 Y, and corners with 4 Y.", "Another structure of this formula, one from the Materials Project in space group P2_1/m, lies 7 meV per atom above the crystal.", "The relaxed crystal is itself among the listed phases, one from the Materials Project, and the Materials Project or the COD lists a sample in its space group.", "No moments survive from a start with parallel spins.", "The band gap is indirect, from a point near k = (0.22, 0, −0.16) to the zone-boundary point k = (0, 0.5, 0.5). The least direct gap lies at a point near k = (0.06, 0.38, 0.25). Here k is in the reciprocal axes of the conventional cell."]}, "run_times": {"relaxation_and_ground_state": ["r²SCAN single point, 2 runs (24 atoms): 8 s (36 k-points, spin-polarised) and 10 s (126 k-points) on 16 vCPUs (AMD EPYC).", "r²SCAN relaxation (24 atoms, 36 k-points, 6 steps): 12 s on 16 vCPUs (AMD EPYC).", "r²SCAN single point with band energies, 3 runs (24 atoms, 36 k-points): from 7 s (bands at 15 k-points) to 12 s (bands at 89 k-points) on 16 vCPUs (AMD EPYC), summing to 30 s.", "Together these used 16 vCPU-minutes."]}}